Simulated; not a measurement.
{"formula": "La4Te3S", "space_group": "Cmmm", "property": "orbital make-up of the electronic states", "method": {"name": "r²SCAN+rVV10, with Löwdin's projections of the states", "program": "our DFT code", "known_error": "In our tests on 61 crystals, our DFT code and VASP agreed within 0.05 eV on a centre and 1 point on a share nine times in ten, but another choice of orbitals often changes a share by 10 to 60% of itself, and typically moves a centre by 0.1 eV, or by 0.3 for an early metal's d and 0.7 for a metal's p."}, "notes": ["Our DFT code projects the states on free atoms' orbitals, made orthogonal by Löwdin's method, and our own script averages over energy, so counts and shares are approximate.", "A shell's centre is the mean energy of the middle 80% of its filled states, over all its element's atoms, and its marks are the means around their 10% and 90% points. Its count includes its share of the bonds, so a formally empty shell has one too.", "Energies are from the Fermi level, and states are counted down to −12 eV, or −17 for La 5d, Te 5s, Te 5p and S 3p. A shell may have gaps between its marks, so its centre is a mean and needn't be a level. Weight in a distant band can pull a mark far out, and the centre too.", "Densities of states are of both spins, and are converged to about 5%, except beside narrow peaks and in dips. Those at the Fermi level are averaged over about 0.1 eV, so beside a steep edge they take in its tail.", "The rest of the states lies in shells that aren't named, such as most elements' outer s, or in no orbital, as between the atoms. Most metals' empty p shells aren't projected on, so their neighbours' counts and shares take in part of that weight.", "The d shell of La is wide enough to take in part of the neighbours' states, so its weight in the filled states and at the Fermi level can be too high.", "The f shell of La is empty in the free atom, so its count is mixed in from other states, and its weight in the filled states and at the Fermi level depends much on the projection.", "These states are calculated without spin–orbit coupling, which would split Te 5p."], "caution": "The crystal's structure or ground state is in some doubt; see the notes after the results.", "values": {"filled_shells": {"La 5d": {"electrons_per_atom": 2.2, "centre_eV": null, "lower_mark_eV": null, "upper_mark_eV": -0.3}, "La 4f": {"electrons_per_atom": 0.2, "centre_eV": -2.15, "lower_mark_eV": -4.7, "upper_mark_eV": -0.1}, "Te 5s": {"electrons_per_atom": 1.6, "centre_eV": -12.09, "lower_mark_eV": -12.5, "upper_mark_eV": -11.8}, "Te 5p": {"electrons_per_atom": 4.4, "centre_eV": -3.84, "lower_mark_eV": -4.9, "upper_mark_eV": -3.0}, "S 3p": {"electrons_per_atom": 4.5, "centre_eV": -4.74, "lower_mark_eV": -5.2, "upper_mark_eV": -4.0}}, "states_at_the_fermi_level_per_eV_per_atom": 0.42, "mean_states_per_eV_per_atom_in_ranges_from_the_fermi_level": {"−1.5 to 0 eV": 0.33, "−0.3 to 0 eV": 0.49, "0 to 0.3 eV": 0.53, "0 to 1.5 eV": 1.73}, "shares_at_the_fermi_level_percent": {"La 5d": 73, "La 4f": 15, "Te 5p": 4, "S 3p": 1, "the rest": 6}, "states_at_the_fermi_level_per_eV_per_atom_of_its_element": {"La 5d": 0.61, "La 4f": 0.13, "Te 5s": 0.003, "Te 5p": 0.05, "S 3p": 0.029}}, "structure": {"cell": {"a": 9.01, "b": 12.663, "c": 4.441}, "sites": [["La", "4g", 0.2197, 0, 0], ["La", "4j", 0, 0.2318, 0.5], ["Te", "2c", 0.5, 0, 0.5], ["Te", "4e", 0.25, 0.25, 0], ["S", "2d", 0, 0, 0.5]], "relaxed_in": "r²SCAN+rVV10", "starting_structure": "a calculated one from the Alexandria database"}, "ground_state": {"method": "r²SCAN+rVV10", "program": "our DFT code", "energy_above_hull_meV_per_atom": 27, "magnetic_order": "none"}, "notes_on_the_results": {"notes": ["Part of La 5d lies far down, among the s bands, which pull its lower mark down to −8.4 eV, and can pull its centre too, which comes out at −3.03 eV, so neither is given as a value.", "Within 1.5 eV of the Fermi level the density of states, per eV and atom and averaged over about 0.1 eV, is highest (8.13) at the upper end of that range. Within 1.5 eV of the Fermi level it is lowest (0.057) at the lower end of that range.", "The remaining notes are on the crystal's structure and ground state.", "Another structure of this formula, one from Alexandria in space group R-3m, lies 11 meV per atom below the crystal."]}, "run_times": {"this_property": ["Our DFT code, r²SCAN+rVV10 single point with density of states (8 atoms, 200 k-points, 1,215-point k-mesh for the density of states): 24 s on 16 vCPUs (AMD EPYC)."]}}